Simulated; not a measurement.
{"material": "Ge/Si₀.₉₆₈₇₅Ge₀.₀₃₁₂₅ on Ge(001)", "family": "junctions of silicon, germanium and tin", "design": {"substrate": "Ge", "face": "001", "first": "Ge", "second": "Si0.96875Ge0.03125"}, "junction": "Ge/Si₀.₉₆₈₇₅Ge₀.₀₃₁₂₅ on Ge(001)", "substrate": "Ge", "face": "001", "method": "VASP. Each layer is strained to the substrate's lattice and relaxed in r²SCAN+rVV10. Its band edges are HSE06's, plus the shift that spin–orbit coupling gives the valence edge in r²SCAN. A superlattice of the two, relaxed in r²SCAN, lines them up. An alloy's conduction edge is the centre of its lowest unfolded valley. Its valence edge comes from the centre of its cell's three top levels, split again by the standard three-band formula, with its parents' calculated splitting under this strain and the cell's own strength of spin–orbit coupling.", "check_against_measurements": {"summary": "Against 19 measured junctions on (001), the barrier for holes missed by 0.10 eV on average, which passed narrowly. Most were measured by only one laboratory each, 17 have pure silicon as one side, and only three differ in tin, by up to 10%. The four barriers for electrons all join silicon to alloys with at most 35% germanium, so those in germanium-rich or tin alloys are unchecked, as are junctions of germanium with its tin alloys, the (110) face and the gaps.", "properties": {"barrier for holes": {"bar": "met", "least_change_taken_as_resolved": "0.2 eV"}, "barrier for electrons": {"bar": "missed, with only four measured junctions against the six needed, though those were 0.05 eV off on average", "least_change_taken_as_resolved": "0.2 eV"}}}, "limits": "The atoms are at rest and the interfaces abrupt. Each layer is taken as coherent and uniform, whether or not it could be grown so. This method's gaps are mostly too small, by up to about 0.3 eV in cubic III–V compounds, 0.5 in cubic II–VI ones and 0.9 in ZnO, so it can close a narrow gap that is really open. Against the centre of the top levels in cells of 256 atoms, in r²SCAN without spin–orbit coupling, an alloy's valence edge was mostly within 0.04 eV, but up to 0.12 too low in alloys of very unlike anions, whose highest, partly localised level lay up to 0.18 above it. The small cell also mixes the valleys, so the conduction edge can lie 0.3 eV above the cell's lowest level, and is then uncertain by about 0.1.", "definition": "A barrier is the step in energy that a carrier meets in passing from the first layer into the second, as the mean of the superlattice's two interfaces. For electrons it is the second layer's conduction edge less the first's, and for holes the first layer's valence edge less the second's.", "barriers_eV": {"HSE06": {"electrons": -0.748, "holes": 0.398}, "HSE06 with spin–orbit coupling": {"electrons": -0.748, "holes": 0.492}}, "alignment_as_calculated": "of type III (a broken gap), with electrons in the second layer and holes in the first, whose edges overlap by 0.03 eV (within the method's error of touching)", "first_layer": {"material": "Ge", "cell": "four atoms", "unstrained_a_by_Vegards_law_A": 5.65, "mean_strain_in_plane_percent": 0.0, "strain_along_growth_axis_percent": 0.0, "mean_tensile_stress_in_plane_GPa": -0.0, "mean_bond_lengths_A": {"Ge–Ge": 2.447}, "band_gap_eV": {"HSE06": 0.812, "HSE06 with spin–orbit coupling": 0.716}, "HSE06_valleys_above_conduction_edge_eV": {"L": [-0.0, -0.0, 0.0, 0.0], "Γ": [0.09], "Δ": [0.24, 0.24, 0.24], "X": [0.44, 0.44, 0.44]}, "r2SCAN_splitting_of_top_two_valence_bands_eV": 0.0, "structure_before_relaxing": {"cell_A": [[3.995, 0.0, 0.0], [0.0, 3.995, 0.0], [0.0, 0.0, 5.65]], "symbols": ["Ge", "Ge", "Ge", "Ge"], "positions_A": [[0.0, 0.0, 0.706], [1.998, 0.0, 2.119], [1.998, 1.998, 3.531], [0.0, 1.998, 4.944]]}, "structure_after_relaxing": {"cell_A": [[3.995, 0.0, 0.0], [0.0, 3.995, 0.0], [0.0, 0.0, 5.65]], "symbols": ["Ge", "Ge", "Ge", "Ge"], "positions_A": [[0.0, 0.0, 0.706], [1.998, 0.0, 2.119], [1.998, 1.998, 3.531], [0.0, 1.998, 4.944]]}}, "second_layer": {"material": "Si0.96875Ge0.03125", "cell": "one special quasirandom structure of 32 atoms", "unstrained_a_by_Vegards_law_A": 5.439, "mean_strain_in_plane_percent": 3.88, "strain_along_growth_axis_percent": -3.03, "mean_tensile_stress_in_plane_GPa": 6.4, "mean_bond_lengths_A": {"Si–Ge": 2.426, "Si–Si": 2.391}, "band_gap_eV": {"HSE06": 0.461, "HSE06 with spin–orbit coupling": 0.46}, "HSE06_valleys_above_conduction_edge_eV": {"Δ": [0.63, 0.63, 0.0], "X": [0.74, 0.74, 0.21], "L": [1.07, 1.07, 1.07, 1.07], "Γ": [2.33]}, "splitting_of_top_two_valence_bands_from_its_parents_under_this_strain_eV": 0.471, "small_cells_own_highest_level_above_the_valence_edge_eV": -0.014, "structure_before_relaxing": {"cell_A": [[7.99, 0.0, 0.0], [0.0, 7.99, 0.0], [0.0, 0.0, 10.496]], "symbols": ["Si", "Si", "Si", "Si", "Si", "Si", "Si", "Si", "Si", "Si", "Si", "Si", "Si", "Si", "Si", "Si", "Si", "Si", "Si", "Si", "Si", "Si", "Si", "Si", "Si", "Si", "Si", "Si", "Si", "Ge", "Si", "Si"], "positions_A": [[0.0, 0.0, 0.656], [1.998, 0.0, 1.968], [1.998, 1.998, 3.28], [0.0, 1.998, 4.592], [0.0, 0.0, 5.904], [1.998, 0.0, 7.216], [1.998, 1.998, 8.528], [0.0, 1.998, 9.84], [0.0, 3.995, 0.656], [1.998, 3.995, 1.968], [1.998, 5.993, 3.28], [0.0, 5.993, 4.592], [0.0, 3.995, 5.904], [1.998, 3.995, 7.216], [1.998, 5.993, 8.528], [0.0, 5.993, 9.84], [3.995, 0.0, 0.656], [5.993, 0.0, 1.968], [5.993, 1.998, 3.28], [3.995, 1.998, 4.592], [3.995, 0.0, 5.904], [5.993, 0.0, 7.216], [5.993, 1.998, 8.528], [3.995, 1.998, 9.84], [3.995, 3.995, 0.656], [5.993, 3.995, 1.968], [5.993, 5.993, 3.28], [3.995, 5.993, 4.592], [3.995, 3.995, 5.904], [5.993, 3.995, 7.216], [5.993, 5.993, 8.528], [3.995, 5.993, 9.84]]}, "structure_after_relaxing": {"cell_A": [[7.99, 0.0, 0.0], [0.0, 7.99, 0.0], [0.0, 0.0, 10.548]], "symbols": ["Si", "Si", "Si", "Si", "Si", "Si", "Si", "Si", "Si", "Si", "Si", "Si", "Si", "Si", "Si", "Si", "Si", "Si", "Si", "Si", "Si", "Si", "Si", "Si", "Si", "Si", "Si", "Si", "Si", "Ge", "Si", "Si"], "positions_A": [[0.003, -0.0, 0.665], [1.998, 0.0, 1.978], [1.998, 1.994, 3.291], [0.004, 1.994, 4.61], [0.001, 0.0, 5.934], [1.998, 0.0, 7.252], [1.998, 1.997, 8.57], [0.003, 1.993, 9.894], [-0.0, 3.995, 0.659], [1.998, 3.995, 1.977], [1.998, 5.996, 3.291], [0.004, 5.996, 4.61], [0.025, 3.995, 5.913], [1.998, 3.995, 7.251], [1.998, 5.993, 8.57], [0.003, 5.997, 9.894], [3.992, -0.0, 0.665], [5.993, 0.0, 1.979], [5.993, 1.998, 3.297], [3.991, 1.994, 4.61], [3.994, 0.0, 5.934], [5.993, -0.0, 7.253], [5.993, 1.972, 8.591], [3.992, 1.993, 9.894], [3.995, 3.995, 0.659], [5.993, 3.995, 1.978], [5.993, 5.992, 3.297], [3.991, 5.996, 4.61], [3.97, 3.995, 5.913], [5.993, 3.995, 7.252], [5.993, 6.018, 8.591], [3.992, 5.997, 9.894]]}}, "superlattice_before_relaxing": {"cell_A": [[7.99, 0.0, 0.0], [0.0, 7.99, 0.0], [0.0, 0.0, 32.773]], "symbols": ["Ge", "Ge", "Ge", "Ge", "Ge", "Ge", "Ge", "Ge", "Ge", "Ge", "Ge", "Ge", "Ge", "Ge", "Ge", "Ge", "Ge", "Ge", "Ge", "Ge", "Ge", "Ge", "Ge", "Ge", "Ge", "Ge", "Ge", "Ge", "Ge", "Ge", "Ge", "Ge", "Ge", "Ge", "Ge", "Ge", "Ge", "Ge", "Ge", "Ge", "Ge", "Ge", "Ge", "Ge", "Ge", "Ge", "Ge", "Ge", "Si", "Si", "Si", "Si", "Si", "Si", "Si", "Si", "Si", "Si", "Si", "Si", "Si", "Si", "Si", "Si", "Si", "Si", "Si", "Si", "Si", "Si", "Si", "Si", "Si", "Si", "Si", "Si", "Si", "Ge", "Si", "Si", "Si", "Si", "Si", "Si", "Si", "Si", "Si", "Si", "Si", "Si", "Si", "Si", "Si", "Si", "Si", "Si"], "positions_A": [[7.99, 7.99, 0.706], [1.998, 7.99, 2.119], [1.998, 1.998, 3.531], [7.99, 1.998, 4.944], [7.99, 7.99, 6.356], [1.998, 7.99, 7.769], [1.998, 1.998, 9.181], [7.99, 1.998, 10.594], [7.99, 7.99, 12.006], [1.998, 7.99, 13.419], [1.998, 1.998, 14.831], [7.99, 1.998, 16.244], [7.99, 3.995, 0.706], [1.998, 3.995, 2.119], [1.998, 5.993, 3.531], [7.99, 5.993, 4.944], [7.99, 3.995, 6.356], [1.998, 3.995, 7.769], [1.998, 5.993, 9.181], [7.99, 5.993, 10.594], [7.99, 3.995, 12.006], [1.998, 3.995, 13.419], [1.998, 5.993, 14.831], [7.99, 5.993, 16.244], [3.995, 7.99, 0.706], [5.993, 7.99, 2.119], [5.993, 1.998, 3.531], [3.995, 1.998, 4.944], [3.995, 7.99, 6.356], [5.993, 7.99, 7.769], [5.993, 1.998, 9.181], [3.995, 1.998, 10.594], [3.995, 7.99, 12.006], [5.993, 7.99, 13.419], [5.993, 1.998, 14.831], [3.995, 1.998, 16.244], [3.995, 3.995, 0.706], [5.993, 3.995, 2.119], [5.993, 5.993, 3.531], [3.995, 5.993, 4.944], [3.995, 3.995, 6.356], [5.993, 3.995, 7.769], [5.993, 5.993, 9.181], [3.995, 5.993, 10.594], [3.995, 3.995, 12.006], [5.993, 3.995, 13.419], [5.993, 5.993, 14.831], [3.995, 5.993, 16.244], [0.003, 0.0, 17.615], [1.998, 0.0, 18.928], [1.998, 1.994, 20.241], [0.004, 1.994, 21.56], [0.001, 0.0, 22.884], [1.998, 0.0, 24.202], [1.998, 1.997, 25.52], [0.003, 1.993, 26.844], [7.99, 3.995, 17.609], [1.998, 3.995, 18.927], [1.998, 5.996, 20.241], [0.004, 5.996, 21.56], [0.025, 3.995, 22.863], [1.998, 3.995, 24.201], [1.998, 5.993, 25.52], [0.003, 5.997, 26.844], [3.992, 0.0, 17.615], [5.993, 0.0, 18.929], [5.993, 1.998, 20.247], [3.991, 1.994, 21.56], [3.994, 0.0, 22.884], [5.993, 7.99, 24.203], [5.993, 1.972, 25.541], [3.992, 1.993, 26.844], [3.995, 3.995, 17.609], [5.993, 3.995, 18.928], [5.993, 5.992, 20.247], [3.991, 5.996, 21.56], [3.97, 3.995, 22.863], [5.993, 3.995, 24.202], [5.993, 6.018, 25.541], [3.992, 5.997, 26.844], [0.003, 0.0, 28.163], [1.998, 0.0, 29.476], [1.998, 1.994, 30.789], [0.004, 1.994, 32.108], [7.99, 3.995, 28.157], [1.998, 3.995, 29.475], [1.998, 5.996, 30.789], [0.004, 5.996, 32.108], [3.992, 0.0, 28.163], [5.993, 0.0, 29.477], [5.993, 1.998, 30.795], [3.991, 1.994, 32.108], [3.995, 3.995, 28.157], [5.993, 3.995, 29.476], [5.993, 5.992, 30.795], [3.991, 5.996, 32.108]]}, "superlattice_after_relaxing": {"cell_A": [[7.99, 0.0, 0.0], [0.0, 7.99, 0.0], [0.0, 0.0, 32.773]], "symbols": ["Ge", "Ge", "Ge", "Ge", "Ge", "Ge", "Ge", "Ge", "Ge", "Ge", "Ge", "Ge", "Ge", "Ge", "Ge", "Ge", "Ge", "Ge", "Ge", "Ge", "Ge", "Ge", "Ge", "Ge", "Ge", "Ge", "Ge", "Ge", "Ge", "Ge", "Ge", "Ge", "Ge", "Ge", "Ge", "Ge", "Ge", "Ge", "Ge", "Ge", "Ge", "Ge", "Ge", "Ge", "Ge", "Ge", "Ge", "Ge", "Si", "Si", "Si", "Si", "Si", "Si", "Si", "Si", "Si", "Si", "Si", "Si", "Si", "Si", "Si", "Si", "Si", "Si", "Si", "Si", "Si", "Si", "Si", "Si", "Si", "Si", "Si", "Si", "Si", "Ge", "Si", "Si", "Si", "Si", "Si", "Si", "Si", "Si", "Si", "Si", "Si", "Si", "Si", "Si", "Si", "Si", "Si", "Si"], "positions_A": [[7.99, 7.99, 0.685], [1.998, 7.99, 2.106], [1.998, 1.998, 3.521], [7.99, 1.997, 4.936], [7.99, 7.99, 6.351], [1.998, 7.99, 7.767], [1.998, 1.998, 9.182], [7.99, 1.997, 10.598], [7.991, 7.99, 12.013], [1.998, 7.99, 13.428], [1.998, 1.998, 14.843], [7.989, 1.998, 16.263], [7.99, 3.995, 0.687], [1.998, 3.995, 2.107], [1.998, 5.993, 3.521], [7.99, 5.993, 4.936], [7.99, 3.995, 6.351], [1.998, 3.995, 7.766], [1.998, 5.993, 9.182], [7.99, 5.993, 10.598], [7.991, 3.995, 12.012], [1.998, 3.995, 13.427], [1.998, 5.992, 14.843], [7.989, 5.992, 16.263], [3.995, 7.99, 0.685], [5.993, 7.99, 2.106], [5.993, 1.998, 3.521], [3.995, 1.997, 4.936], [3.995, 7.99, 6.351], [5.993, 7.99, 7.767], [5.993, 1.998, 9.183], [3.995, 1.998, 10.598], [3.995, 7.99, 12.013], [5.993, 7.99, 13.427], [5.993, 1.998, 14.841], [3.996, 1.998, 16.263], [3.995, 3.995, 0.687], [5.993, 3.995, 2.107], [5.993, 5.993, 3.521], [3.995, 5.993, 4.936], [3.995, 3.995, 6.351], [5.993, 3.995, 7.767], [5.993, 5.993, 9.183], [3.995, 5.993, 10.598], [3.995, 3.995, 12.012], [5.993, 3.995, 13.427], [5.993, 5.992, 14.841], [3.996, 5.992, 16.263], [-0.002, -0.0, 17.621], [1.998, -0.0, 18.923], [1.998, 1.992, 20.241], [0.005, 1.994, 21.561], [0.001, -0.0, 22.886], [1.998, -0.0, 24.203], [1.998, 1.997, 25.52], [0.004, 1.993, 26.844], [7.99, 3.995, 17.624], [1.998, 3.995, 18.932], [1.998, 5.998, 20.241], [0.005, 5.996, 21.561], [0.026, 3.995, 22.864], [1.998, 3.995, 24.201], [1.998, 5.994, 25.52], [0.004, 5.997, 26.844], [3.997, -0.0, 17.621], [5.993, -0.0, 18.934], [5.993, 1.998, 20.251], [3.991, 1.994, 21.561], [3.994, -0.0, 22.886], [5.993, 7.99, 24.204], [5.993, 1.972, 25.542], [3.991, 1.993, 26.844], [3.996, 3.995, 17.624], [5.993, 3.995, 18.934], [5.993, 5.992, 20.251], [3.991, 5.996, 21.561], [3.97, 3.995, 22.864], [5.993, 3.995, 24.203], [5.993, 6.018, 25.542], [3.991, 5.997, 26.844], [0.005, 0.0, 28.164], [1.998, 0.0, 29.483], [1.998, 1.999, 30.792], [-0.001, 1.998, 32.098], [7.99, 3.995, 28.155], [1.998, 3.995, 29.472], [1.998, 5.991, 30.792], [-0.001, 5.992, 32.098], [3.99, 0.0, 28.164], [5.993, 0.0, 29.474], [5.993, 1.998, 30.789], [3.996, 1.998, 32.098], [3.995, 3.995, 28.155], [5.993, 3.995, 29.472], [5.993, 5.992, 30.789], [3.996, 5.992, 32.098]]}, "run_times": ["r²SCAN+rVV10 relaxation of a strained layer in VASP, 2 runs (4 to 32 atoms): 76 to 751 s each on 16 vCPUs (AMD EPYC, Intel Xeon).", "r²SCAN and HSE06 levels of a strained layer in VASP, 2 runs (4 to 32 atoms): 237 to 486 s each on 16 vCPUs (AMD EPYC, Intel Xeon).", "r²SCAN levels of a strained layer, without and with spin–orbit coupling, in VASP, 2 runs (4 to 32 atoms): 44 to 413 s each on 16 vCPUs (AMD EPYC).", "r²SCAN relaxation of the superlattice in VASP (96 atoms): 1,269 s on 60 vCPUs (AMD EPYC)."]}